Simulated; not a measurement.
{"formula": "La3GaSe6", "space_group": "Cmc2_1", "property": "band gap under pressure", "method": {"name": "r²SCAN+rVV10, from cells of slightly less and more volume with the shape and atoms relaxed, at 0 K", "program": "dft", "known_error": "In our tests of r²SCAN on nine mostly stiff crystals without moments, the gap's dE/d ln V was on average 1.0 eV from the measured one and its dE/dP 7 meV per GPa, though a soft crystal's error per GPa can be many times that."}, "notes": ["The remaining notes are on the crystal's structure and ground state.", "The gap in r²SCAN+rVV10 is typically 20 to 30% too narrow, by our tests."], "caution": "Some of these results are doubtful; see the notes after them.", "structure": {"cell": {"a": 11.634, "b": 14.393, "c": 6.98}, "sites": [["La", "4a", 0, 0.102, 0], ["La", "8b", 0.184, 0.4004, 0.0861], ["Ga", "4a", 0, 0.3017, 0.6293], ["Se", "4a", 0, 0.282, 0.2876], ["Se", "4a", 0, 0.459, 0.7649], ["Se", "8b", 0.1611, 0.0278, 0.2933], ["Se", "8b", 0.1643, 0.2379, 0.794]], "relaxed_in": "r²SCAN+rVV10", "starting_structure": "a calculated one from the Open Quantum Materials Database"}, "values": {"gap_slope_with_pressure_meV_per_GPa": null, "gap_slope_with_log_volume_eV": null, "least_direct_gap_slope_with_log_volume_eV": 0.65, "hydrostatic_bulk_modulus_GPa": 52.8}, "ground_state": {"method": "r²SCAN+rVV10", "program": "dft", "energy_above_hull_meV_per_atom": 20, "band_gap_eV": 2.07, "magnetic_order": "none"}, "notes_on_the_results": {"notes": ["With 2% less and more volume (steps of 0.02 in ln V), and the shape and atoms relaxed, the pressure changes by +1.10 and −1.01 GPa, which is a bulk modulus of 52.8 GPa. Each 1% of volume changes a by 0.29%, b by 0.41% and c by 0.30%.", "The r²SCAN+rVV10 gap changes by −6 meV when squeezed and by −4 meV when stretched. Those make no single slope, as the bottom of the conduction bands moves to another k-point when squeezed. The squeezed side alone gives a dE/d ln V of 0.32 eV and the stretched side −0.20, and neither counts as a result.", "The least direct gap changes by −12 meV when squeezed and by +14 meV when stretched, so its dE/d ln V is 0.65 eV and its dE/dP is −12.3 meV per GPa.", "A slope of under 1 eV in the volume is within the method's error, so even its sign is unsure."]}, "run_times": {"this_property": ["r²SCAN+rVV10 relaxation in a fixed cell, 6 runs (20 atoms, 64 k-points): from 36 s (3 steps) to 57 s (5 steps) on 16 vCPUs (AMD EPYC), summing to 4.4 min.", "r²SCAN+rVV10 single point with band energies, 3 runs (20 atoms, 16 k-points): from 18 s (bands at 25 k-points) to 19 s (bands at 31 k-points) on 16 vCPUs (AMD EPYC), summing to 56 s.", "Together these used 85 vCPU-minutes."]}}